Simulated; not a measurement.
{"material": "amorphous La₂Si₂O₇", "defect": "V in place of La", "method": "These results are calculated by density functional theory, in the hybrid HSE06 unless a key names another functional. The film is modelled by 6 periodic cells, with no surface, which were chosen from 8 for a low energy, a wide gap and few dangling bonds. First the learned potential PET-MAD-S 1.6 quenched them from the melt at about 70 K/ps, with springs to keep hot anions from pairing. r²SCAN then aged each by keeping whichever of over 100 local disturbances lowered it, and r²SCAN+rVV10 relaxed it to zero stress. Plain r²SCAN then relaxed its atoms once more. Each site is a random La atom of a cell. The film only relaxes about the defect, and isn't melted or annealed with it, so an impurity that was there during growth may be bonded otherwise. Our plane-wave PAW DFT code relaxed each charge at fixed volume and spin, first in r²SCAN (500 eV) from distorted starts and from the neighbouring charges' structures, and then in HSE06 (450 eV) from the best of those, at Γ. Spin–orbit coupling and zero-point motion are left out. Charged cells have Kumagai and Oba's correction, and vertical levels that of Gake et al., both in our own code, with the film's dielectric constants from perturbation theory in r²SCAN, at Γ in one to three of its cells.", "known_error": "In our tests, mostly on vacancies, H and main-group guests in oxides and nitrides, a site's thermodynamic level in HSE06 moved by 0.05 eV in VASP at the same structures (root mean square), by 0.2 in a cell four times as large, and by 0.2 with 60% more starts, which moved a mean of six sites by 0.1. Most hardly moved, and a few by 1 eV or more. Those starts moved HSE06's vertical levels by 0.4 eV, and formation energies in both HSE06 and r²SCAN by 0.2, apart from two sites in Si₃N₄. Where we compared them, HSE06's gaps of such cells lay from about 1.5 eV under measured ones (SiO₂ and AlN) to about 1 over (Nb₂O₅), so whether a level near an edge is in a real film's gap isn't settled.", "check_against_measurements": "In HSE06, eleven vertical levels in amorphous oxides were 0.9 eV from measured absorption, photoemission and detrapping energies (root mean square), which misses our bar of 0.6, though an absorption also has the attraction that these leave out. The error in a change was 1.2 eV, against 2.1 for predicting none. HSE06's thermodynamic levels in two silicate glasses failed against redox potentials in melts: under 80% of pairs were in order, and changes were worse than predicting none. A melt compensates each charge and these cells don't, and the errors follow the defect's charge, by about 1 eV for each unit.", "definitions": "A level is the Fermi level at which two relaxed charges are equal in energy, whatever barrier lies between them. A vertical level keeps the atoms of its first charge, and has no attraction between electron and hole. Each method's edges are its own highest filled and lowest empty levels of the same cell with nothing added. They can be tail states, and they and the film's own traps can lie on the miscoordinated atoms that a fast quench leaves. U is the level at which a charge gains an electron less that at which it loses one. It is given only at sites where every carrier is on or beside the defect, and the spin on the V changes in both steps with no bond between anions made or broken, so its mean needn't be the difference of the mean levels. A carrier counts as spread if under about half of it lies in a sphere of 15 atoms' volume. So small a cell can't hold a shallow, hydrogen-like state. A state with no unpaired electron is spin-restricted. Each method has its own state of each charge, which is the lowest that it found, except that one with a spread carrier has to be 0.7 eV lower to count, and one with a carrier trapped elsewhere 0.5 eV. Charges that weren't tried can be lower, as the film itself can trap further carriers. A bond is any contact within 0.45 Å of the covalent radii's sum that no third atom bridges at over 80°. Formation energies have the Fermi level at the method's own valence edge, and exchange atoms with bcc V and double hcp La. They leave out what the glass itself gained, where undoing the defect shows a gain. If the V held all the change, its formal valence would be the charge plus 3. An atom's spin or share is that in its Voronoi cell.", "charges_tried": ["+2", "+1", "0", "−1"], "site": "1 of 6", "place_angstrom": [9.17, 8.69, 0.76], "bonds_of_the_La_that_was_there_in_r2scan": "O at 2.36, O at 2.38, O at 2.46, O at 2.46, O at 2.51, O at 2.88, O at 3.06, O at 3.08 Å", "the_host_cells_atoms_by_number_of_bonds_in_r2scan": {"La": {"6": 1, "7": 9, "8": 8, "9": 2}, "O": {"2": 4, "3": 41, "4": 25}, "Si": {"4": 20}}, "structure_before_relaxing_made_from_the_r2scan_host": {"lattice_angstrom": [[11.653, -0.298, -0.091], [-0.302, 11.568, 0.179], [-0.093, 0.178, 11.72]], "positions_angstrom": {"La1": [3.05, 7.36, 1.51], "La2": [6.47, 0.7, 4.07], "La3": [3.47, 11.09, 6.94], "La4": [6.36, 5.7, 11.92], "La5": [8.95, 8.42, 9.09], "La6": [4.01, 3.7, 6.88], "La7": [3.03, 3.12, 10.58], "La8": [7.84, 4.84, 3.77], "La9": [9.63, 1.43, 6.59], "La10": [5.71, 7.01, 6.27], "La11": [8.57, 8.97, 4.64], "La12": [1.83, 1.69, 4.44], "La13": [5.5, 8.92, 10.52], "La14": [0.8, 5.25, 5.15], "La15": [1.0, 9.19, 10.08], "La16": [8.25, 2.03, 0.75], "La17": [0.55, 9.43, 4.1], "La18": [9.4, 4.16, 9.6], "La19": [11.39, 0.55, 10.9], "O20": [3.84, 5.47, 2.42], "O21": [8.76, 4.33, 6.16], "O22": [4.44, 1.96, 8.68], "O23": [2.73, 4.1, 4.5], "O24": [10.22, 10.45, 3.8], "O25": [8.05, 2.73, 8.0], "O26": [0.82, 5.03, 11.79], "O27": [10.61, 6.12, 10.33], "O28": [3.31, 9.56, 11.32], "O29": [4.71, 10.83, 9.09], "O30": [1.0, 10.98, 5.93], "O31": [3.72, 4.87, 9.14], "O32": [5.69, 11.17, 6.44], "O33": [7.97, -0.02, 8.05], "O34": [0.23, 3.85, 2.39], "O35": [10.78, 2.97, 7.98], "O36": [6.52, 0.99, 10.16], "O37": [7.56, 9.22, 2.39], "O38": [1.23, 7.6, 6.42], "O39": [7.45, 6.61, 2.19], "O40": [8.63, 6.14, 8.18], "O41": [8.06, 11.12, 5.7], "O42": [10.46, 9.49, 10.63], "O43": [6.14, 7.95, 4.11], "O44": [10.28, 7.98, 2.83], "O45": [1.17, 2.32, 9.37], "O46": [5.41, 7.98, 1.34], "O47": [3.39, 6.13, 6.46], "O48": [8.51, 0.49, 2.81], "O49": [10.4, 10.99, 7.6], "O50": [1.55, 3.96, 7.16], "O51": [1.65, 11.4, 3.25], "O52": [1.45, 2.31, 0.5], "O53": [10.66, 6.03, 1.2], "O54": [1.34, 11.13, 11.65], "O55": [3.66, 11.09, 1.59], "O56": [4.09, 11.18, 4.22], "O57": [7.81, 4.11, 11.17], "O58": [0.66, 1.55, 6.87], "O59": [7.17, 2.53, 5.49], "O60": [6.12, 1.41, 1.72], "O61": [10.69, 6.03, 6.61], "O62": [3.95, 0.71, 10.83], "O63": [10.16, -0.5, 1.01], "O64": [0.85, 6.93, 3.27], "O65": [4.82, 3.41, 0.33], "O66": [7.3, 9.07, 7.2], "O67": [8.18, 6.73, 5.61], "O68": [11.04, 1.25, 2.76], "O69": [9.22, 3.16, 2.77], "O70": [10.53, 2.89, 11.73], "O71": [5.28, 4.91, 4.62], "O72": [1.35, 10.97, 8.48], "O73": [6.67, 3.88, 2.0], "O74": [4.08, 6.75, 11.0], "O75": [11.21, 8.07, 8.29], "O76": [10.62, 8.46, 5.73], "O77": [5.19, 7.18, 8.74], "O78": [3.65, 8.7, 6.68], "O79": [7.6, 7.63, 10.94], "O80": [2.58, 7.3, 8.74], "O81": [3.49, 1.66, 5.88], "O82": [9.09, 1.1, 10.24], "O83": [4.41, 2.93, 3.01], "O84": [7.55, 10.25, 10.46], "O85": [6.26, 4.59, 7.09], "O86": [11.2, 2.86, 4.73], "O87": [2.76, 9.1, 3.09], "O88": [10.27, 5.47, 3.82], "O89": [0.98, 7.61, 11.83], "Si90": [9.04, 5.86, 6.67], "Si91": [5.41, 2.85, 1.72], "Si92": [0.38, 3.47, 0.78], "Si93": [0.31, 11.45, 7.35], "Si94": [5.01, 0.74, 9.56], "Si95": [6.53, 7.95, 2.53], "Si96": [10.01, -0.03, 2.56], "Si97": [7.11, 10.66, 6.96], "Si98": [7.39, 3.51, 6.77], "Si99": [7.89, 0.19, 9.69], "Si100": [11.33, 7.54, 6.81], "Si101": [3.9, 6.44, 9.42], "Si102": [0.68, 2.85, 7.93], "Si103": [2.75, 7.46, 7.09], "Si104": [-0.1, 6.41, 11.7], "Si105": [10.93, 6.48, 2.76], "Si106": [3.11, 10.69, 3.06], "Si107": [4.08, 4.46, 3.64], "Si108": [2.93, 11.05, 11.85], "Si109": [10.71, 2.8, 3.18], "V110": [9.17, 8.69, 0.76]}}, "gap_in_hse06_ev": 6.17, "gap_in_r2scan_ev": 4.92, "levels": [{"charges": "+2/+1", "above_valence_edge_in_hse06_ev": 1.7, "below_conduction_edge_in_hse06_ev": 4.47, "above_valence_edge_in_r2scan_ev": 1.46}, {"charges": "+1/0", "above_valence_edge_in_hse06_ev": 2.92, "below_conduction_edge_in_hse06_ev": 3.25, "above_valence_edge_in_r2scan_ev": 2.45}, {"charges": "0/−1", "above_valence_edge_in_hse06_ev": 3.95, "below_conduction_edge_in_hse06_ev": 2.22, "above_valence_edge_in_r2scan_ev": 3.27}], "vertical_levels": [{"from_charge": "+2", "to_charge": "+1", "above_valence_edge_in_hse06_ev": 3.42, "below_conduction_edge_in_hse06_ev": 2.75}, {"from_charge": "+1", "to_charge": "+2", "above_valence_edge_in_hse06_ev": 0.25, "below_conduction_edge_in_hse06_ev": 5.91}, {"from_charge": "+1", "to_charge": "0", "above_valence_edge_in_hse06_ev": 4.55, "below_conduction_edge_in_hse06_ev": 1.61}, {"from_charge": "0", "to_charge": "+1", "above_valence_edge_in_hse06_ev": 1.24, "below_conduction_edge_in_hse06_ev": 4.93}, {"from_charge": "0", "to_charge": "−1", "above_valence_edge_in_hse06_ev": 5.68, "below_conduction_edge_in_hse06_ev": 0.48}, {"from_charge": "−1", "to_charge": "0", "above_valence_edge_in_hse06_ev": 2.24, "below_conduction_edge_in_hse06_ev": 3.93}], "u_by_charge_in_hse06_ev": {"+1": 1.22, "0": 1.03}, "states_in_hse06": [{"charge": "+2", "unpaired_electrons": 0, "lowest_of_the_charges_tried_at_fermi_levels": "below 1.70 eV", "formation_energy_in_r2scan_ev": 0.13, "correction_included_in_hse06_ev": 0.1, "bonds_of_the_added_V": "O at 1.65, O at 1.77, O at 1.83, O at 1.90, O at 2.01 Å", "unpaired_electrons_tried_in_either_method": [0], "starts": {"HSE06": 1, "r²SCAN": 8}, "largest_force_ev_per_angstrom": 0.031, "relaxed_positions_of_atoms_that_moved_over_0.15_angstrom": {"La1": [3.21, 7.45, 1.53], "La4": [6.19, 5.54, 12.06], "La5": [9.08, 8.64, 9.08], "La13": [5.39, 9.0, 10.45], "La14": [0.67, 5.22, 5.04], "La15": [1.1, 9.09, 10.14], "O20": [3.98, 5.51, 2.34], "O23": [2.7, 4.26, 4.45], "O24": [10.22, 10.19, 3.65], "O26": [1.12, 4.72, 11.75], "O27": [11.06, 5.84, 10.14], "O34": [0.27, 3.59, 2.39], "O37": [8.16, 8.95, 1.97], "O39": [7.38, 6.41, 2.15], "O40": [8.68, 6.31, 8.26], "O42": [10.46, 9.44, 10.94], "O43": [6.47, 8.26, 3.82], "O44": [10.61, 7.97, 1.82], "O46": [5.7, 8.07, 1.11], "O48": [8.41, 0.17, 2.72], "O49": [10.38, 10.88, 7.83], "O50": [1.48, 3.88, 7.02], "O51": [1.67, 11.41, 3.4], "O52": [1.4, 2.04, 0.47], "O53": [10.99, 5.56, 1.04], "O58": [0.54, 1.47, 6.94], "O63": [10.13, -0.84, 0.91], "O68": [10.89, 1.02, 2.62], "O71": [5.28, 5.08, 4.6], "O79": [8.56, 7.92, 11.49], "O82": [9.03, 0.98, 10.34], "O84": [7.48, 10.14, 10.25], "O86": [11.14, 2.74, 4.66], "O88": [10.17, 5.79, 3.56], "O89": [1.27, 7.37, 11.75], "Si92": [0.43, 3.28, 0.77], "Si95": [6.85, 7.96, 2.26], "Si96": [9.91, -0.3, 2.44], "Si104": [0.25, 6.12, 11.56], "Si105": [11.05, 6.44, 2.39], "Si109": [10.68, 2.56, 3.11], "V110": [9.54, 8.79, 0.67]}}, {"charge": "+1", "unpaired_electrons": 1, "carriers": "on or beside the defect", "lowest_of_the_charges_tried_at_fermi_levels": "above 1.70 eV and below 2.92 eV", "formation_energy_in_r2scan_ev": 1.59, "correction_included_in_hse06_ev": -0.05, "bonds_of_the_added_V": "O at 1.71, O at 1.87, O at 1.90, O at 1.98, O at 2.04 Å", "atoms_with_most_spin": [{"atom": "V110", "spin": 0.99}], "unpaired_electrons_tried_in_either_method": [1], "starts": {"HSE06": 1, "r²SCAN": 10}, "largest_force_ev_per_angstrom": 0.025, "relaxed_positions_of_atoms_that_moved_over_0.15_angstrom": {"La2": [6.51, 0.56, 4.14], "La4": [6.25, 5.62, 12.0], "La5": [8.96, 7.88, 9.25], "La9": [9.73, 1.31, 6.55], "La11": [8.73, 8.9, 4.52], "La12": [2.02, 1.66, 4.43], "La14": [0.68, 5.15, 5.14], "La18": [9.35, 3.93, 9.6], "La19": [11.4, 0.78, 11.08], "O25": [8.09, 2.61, 7.9], "O27": [10.42, 6.1, 10.39], "O32": [5.82, 10.93, 6.47], "O33": [8.02, -0.14, 8.18], "O36": [6.5, 1.17, 10.09], "O37": [7.87, 9.02, 1.88], "O39": [7.27, 6.46, 2.2], "O40": [8.6, 5.85, 8.18], "O41": [8.21, 10.95, 5.83], "O42": [9.97, 9.26, 10.99], "O43": [6.43, 8.27, 3.93], "O44": [10.34, 7.94, 3.04], "O47": [3.54, 6.16, 6.56], "O48": [8.43, 0.29, 2.82], "O49": [10.59, 11.08, 7.68], "O58": [0.87, 1.58, 6.91], "O63": [9.91, -0.61, 0.85], "O66": [7.39, 8.92, 7.43], "O68": [10.88, 1.2, 2.33], "O71": [5.28, 5.06, 4.56], "O72": [1.52, 10.9, 8.43], "O79": [7.59, 8.03, 11.09], "O81": [3.66, 1.68, 5.86], "O82": [9.1, 1.27, 10.24], "O84": [7.45, 10.56, 10.82], "O86": [11.22, 2.57, 4.61], "Si93": [0.47, 11.49, 7.35], "Si95": [6.66, 7.97, 2.33], "Si96": [9.92, -0.14, 2.42], "Si97": [7.24, 10.49, 7.07], "Si99": [7.88, 0.36, 9.73], "Si109": [10.69, 2.66, 3.08], "V110": [8.67, 9.34, 0.22]}}, {"charge": "0", "unpaired_electrons": 2, "carriers": "on or beside the defect", "lowest_of_the_charges_tried_at_fermi_levels": "above 2.92 eV and below 3.95 eV", "formation_energy_in_r2scan_ev": 4.04, "bonds_of_the_added_V": "O at 1.92, O at 1.94, O at 1.95, O at 2.04, O at 2.28 Å", "atoms_with_most_spin": [{"atom": "V110", "spin": 1.86}], "unpaired_electrons_tried_in_either_method": [0, 2], "starts": {"HSE06": 1, "r²SCAN": 11}, "largest_force_ev_per_angstrom": 0.022, "relaxed_positions_of_atoms_that_moved_over_0.15_angstrom": {"La5": [8.94, 8.02, 9.3], "La11": [8.71, 8.89, 4.48], "La15": [0.88, 9.26, 10.14], "La18": [9.38, 3.99, 9.59], "La19": [11.4, 0.73, 11.0], "O27": [10.48, 6.08, 10.37], "O32": [5.78, 11.0, 6.46], "O37": [7.83, 9.05, 1.95], "O39": [7.28, 6.48, 2.23], "O40": [8.62, 5.91, 8.19], "O41": [8.17, 10.96, 5.79], "O42": [10.16, 9.32, 10.84], "O43": [6.38, 8.26, 3.96], "O44": [10.34, 7.95, 2.98], "O48": [8.46, 0.34, 2.81], "O49": [10.54, 11.07, 7.67], "O58": [0.83, 1.57, 6.89], "O63": [9.99, -0.56, 0.88], "O66": [7.32, 8.95, 7.4], "O68": [10.94, 1.21, 2.44], "O79": [7.5, 7.83, 11.05], "O84": [7.49, 10.47, 10.73], "O86": [11.22, 2.65, 4.64], "Si95": [6.64, 7.99, 2.36], "Si96": [9.96, -0.11, 2.45], "Si97": [7.19, 10.51, 7.04], "V110": [8.75, 9.38, 0.27]}}, {"charge": "−1", "unpaired_electrons": 3, "carriers": "on or beside the defect", "lowest_of_the_charges_tried_at_fermi_levels": "above 3.95 eV", "formation_energy_in_r2scan_ev": 7.31, "correction_included_in_hse06_ev": 0.27, "bonds_of_the_added_V": "O at 2.08, O at 2.12, O at 2.15, O at 2.21, O at 2.43 Å", "atoms_with_most_spin": [{"atom": "V110", "spin": 2.73}], "unpaired_electrons_tried_in_either_method": [1, 3], "starts": {"HSE06": 1, "r²SCAN": 14}, "largest_force_ev_per_angstrom": 0.02, "relaxed_positions_of_atoms_that_moved_over_0.15_angstrom": {"La5": [8.98, 8.19, 9.38], "La11": [8.66, 8.88, 4.47], "O37": [7.7, 9.12, 2.17], "O39": [7.28, 6.49, 2.29], "O41": [8.12, 10.97, 5.74], "O43": [6.26, 8.14, 4.07], "O66": [7.29, 8.97, 7.38], "O79": [7.49, 7.69, 11.07], "V110": [8.82, 9.3, 0.43]}}]}